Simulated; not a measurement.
{"formula": "Na2ZnSn2S6", "space_group": "Fdd2", "property": "refractive index and optical absorption", "method": {"name": "r²SCAN+rVV10 by independent particles, moved to HSE06's gap, without excitons, local fields, phonons or spin–orbit coupling", "program": "dft", "known_error": "In our tests on 54 crystals with direct gaps over 1.2 eV, it missed the refractive index measured below the gap by 3% on average, while Abbe numbers were about a quarter too high, and absorption near the edge was often only half the measured."}, "notes": ["The onsets share the error of HSE06's gap. In our tests on 150 semiconductors to which it gave 1 to 4 eV, HSE06 missed the measured gap by 0.3 eV on average, and was up to about 1 eV too narrow in ionic ones.", "The remaining notes are on the crystal's structure and ground state.", "The gap in r²SCAN+rVV10 is typically 20 to 30% too narrow, by our tests."], "values": {"refractive_index_at_long_wavelengths": 2.19, "electronic_permittivity": 4.8, "refractive_index_at_589_nm": 2.31, "refractive_index_at_589_nm_by_polarisation": {"along a": 2.33, "along b": 2.3, "along c": 2.29}, "birefringence_at_long_wavelengths": 0.027, "birefringence_at_589_nm": 0.039, "abbe_number": 12, "onset_of_direct_absorption_at_1_per_μm_eV": 2.89, "onset_above_band_gap_eV": 0.06, "onset_of_direct_absorption_at_10_per_μm_eV": 3.65, "direct_absorption_at_589_nm_per_μm": 0, "efficiency_of_an_ideal_solar_cell_0.5_μm_thick_by_direct_absorption_percent": 5.8}, "structure": {"cell": {"a": 13.008, "b": 23.448, "c": 7.241}, "sites": [["Na", "16b", 0.0785, 0.2005, 0], ["Zn", "8a", 0, 0, 0.2376], ["Sn", "16b", 0.1225, 0.1111, 0.5143], ["S", "16b", 0.0372, 0.4208, 0.5545], ["S", "16b", 0.0547, 0.3629, 0.0762], ["S", "16b", 0.1044, 0.2648, 0.6724]], "relaxed_in": "r²SCAN+rVV10", "starting_structure": "a measured one from the Crystallography Open Database"}, "ground_state": {"method": "r²SCAN+rVV10", "program": "dft", "energy_above_hull_meV_per_atom": 45, "magnetic_order": "none"}, "notes_on_the_results": {"notes": ["Every transition is moved up by 0.65 eV, which makes the least direct gap 2.83 eV, as in HSE06. That is also its band gap.", "The transition across r²SCAN+rVV10's least direct gap, at Γ, is allowed: its Kane energy 2|p|²/m is 1.55 eV, as a mean over polarisations (4.6 along a, 0.00 along b and 0.00 along c). Another strong transition lies only 0.08 eV higher, and isn't counted.", "Some polarisation reaches 1 per μm at 2.84 eV, and at 3.03 eV all of them do, a spread of 0.19 eV. By axis, it is first reached at 2.84 eV along a, 3.03 eV along b and 2.92 eV along c.", "Up to 10 eV, the mean ε₂, smoothed, has peaks of 2.8 at 4.2 eV, 7.8 at 6.2 eV and 7.4 at 7.6 eV.", "Sunlight (AM1.5G) offers 2.9 mA/cm² above the band gap of 2.83 eV, of which a film 500 nm thick on a mirror, with no reflection at its front, absorbs 2.5. With only the radiative loss of a perfect absorber with that gap, a film's efficiency would be 5.8%."]}, "run_times": {"this_property": ["HSE06 single point (22 atoms, 24 k-points): 34 s on 32 vCPUs (Intel Xeon).", "r²SCAN+rVV10 single point with independent-particle optics, 2 runs (22 atoms, 48 k-points): 30 s (1 k-point for the optics, 39 empty bands) and 5.3 min (101 empty bands) on 16 vCPUs (AMD EPYC).", "Together these used 1.9 vCPU-hours."]}}